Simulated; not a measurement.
{"formula": "ZrRuRhAl", "space_group": "F-43m", "property": "optical response and colour of a metal", "method": {"name": "r²SCAN", "program": "dft", "known_error": "In our tests on 21 metals, its reflectance near 633 nm missed the measured one by 4 percentage points in the median, but by 19 to 28 in copper, TiN and AuAl₂, and in an earlier test by 38 in VN."}, "notes": ["The spectrum is that of independent particles, without local fields or spin–orbit coupling. The free electrons' damping isn't calculated, but taken as 0.1 eV. The transitions between bands are smeared by 0.1 eV, and their lifetimes, which would smooth peaks and dips, are left out.", "A reflectance is a flat surface's at normal incidence, and the colour is that of its mirror reflection in daylight. They and ε are means over polarisations. The film is free-standing and has that mean ε, and the sunlight is AM1.5G. The sphere is far smaller than the wavelength, and a value for a range is a mean over photon energy. The dip is the lowest clear local minimum from 390 to 750 nm, and its place is only rough."], "caution": "Some of these results are doubtful; see the notes after them.", "structure": {"cell": {"a": 6.267}, "sites": [["Zr", "4a", 0, 0, 0], ["Ru", "4c", 0.25, 0.25, 0.25], ["Rh", "4d", 0.75, 0.75, 0.75], ["Al", "4b", 0.5, 0.5, 0.5]], "relaxed_in": "r²SCAN", "starting_structure": "a calculated one from the Alexandria database"}, "values": {"unscreened_plasma_energy_of_free_electrons_eV": null, "lowest_plasmon_eV": null, "interband_onset_eV": null, "reflectance_percent": {"450 nm": 39, "550 nm": 43, "633 nm": 54, "650 nm": 54}, "permittivity_at_633_nm": {"ε1": 2.4, "ε2": 23}, "dip_in_reflectance": {"wavelength_nm": 520, "reflectance_percent": 38}, "interband_ε2": {"0.5 eV": 35, "0.75 eV": 37, "1 eV": 34, "1.25 eV": 31, "1.5 eV": 29, "2 eV": 22, "3 eV": 16, "5 eV": 15}, "colour_CIELAB": {"L*": 73, "a*": 9, "b*": 5, "C*": 11}, "sunlight_absorbed_by_an_opaque_piece_percent": 48, "daylight_through_a_10_nm_film_percent": 30, "absorption_of_a_small_sphere_in_water_um2_per_um3": {"400 to 700 nm": 11, "700 to 1350 nm": 3.7}, "mean_interband_ε2_from_800_to_2500_nm": 34}, "ground_state": {"method": "r²SCAN", "program": "dft", "energy_above_hull_meV_per_atom": 0, "magnetic_order": "none"}, "notes_on_the_results": {"notes": ["In this method it is a semimetal, whose few free carriers depend on how the Fermi level is smeared. Their plasma energy comes out about 1.1 eV, which is too rough to count as a value, and the plasmon gets none either.", "Up to 8 eV, the mean ε₂ of the transitions between bands has a local peak of 23 at 3.6 eV. It is already over 1 at 0.3 eV, the lowest energy that is looked at, so no onset is given.", "Between 0.5 and 5 eV, a small sphere of it in water absorbs with its most prominent peak at 2.26 eV, where its cross-section for each volume is 15 μm² per μm³ and ε is 3.4 + 13i. By 5 eV that cross-section has risen further, to 37. The sphere's plasmon needs ε₁ near −3.5 and a small ε₂.", "The remaining notes are on the crystal's structure and ground state.", "The ground state's bands, in r²SCAN, touch or overlap only slightly, and that functional can close a real gap."]}, "run_times": {"this_property": ["r²SCAN single point with independent-particle optics (4 atoms, 1,024 k-points, 59 bands, k·p interpolation between the k-points): 21 s on 4 vCPUs (AMD EPYC)."]}}